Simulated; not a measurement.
{"formula": "VSe2Br2", "space_group": "P-1", "property": "relaxed structure and formation energy", "method": {"name": "r²SCAN+rVV10", "program": "dft", "known_error": "On layered crystals in our tests, it missed measured formation enthalpies by 0.08 eV per atom and volumes by 1.9% on average. Its competing phases and elements may have used any of our builds. Put on one zero, their energies agreed within 0.13 meV per atom in nine of ten, but about one magnetic run in fifty ended in another state."}, "notes": ["A learned potential took the relaxation's first steps, and DFT finished it. No distortion of lower symmetry was looked for, except any that an order of spins or orbitals brings, so the crystal may be unstable against one.", "The hull is built from a list of measured and predicted phases of these elements, in the same method. Most of those were relaxed by a learned potential and then loosely by DFT, which in a few left the potential's cell as it was.", "In our tests the cohesive energies of 22 transition metals missed by 0.4 eV per atom on average, and a compound carries its elements' errors in proportion.", "A label such as Se1 counts that element's sites, in the structure's order.", "The formation energy is relative to bcc V, trigonal Se and solid Br₂.", "Without a U, the gap in r²SCAN+rVV10 of a compound with moments on an open d shell can be several times too narrow.", "r²SCAN+rVV10 can choose the wrong magnetic order, or give one to a crystal that really has none."], "caution": "Some of these results are doubtful; see the notes after them.", "structure": {"cell": {"a": 6.571, "b": 6.746, "c": 7.171, "alpha": 67.79, "beta": 69.13, "gamma": 60.93}, "sites": [["V", "2i", 0.136, 0.2246, 0.0012], ["Se", "2i", 0.0815, 0.5869, 0.6877], ["Se", "2i", 0.2512, 0.4661, 0.1168], ["Br", "2i", 0.1649, 0.9884, 0.7693], ["Br", "2i", 0.4147, 0.8572, 0.2319]], "relaxed_in": "r²SCAN+rVV10", "before_relaxation": {"source": "a guess, made by putting other elements into another crystal's structure, and relaxing or resizing it with learned potentials", "space_group": "P-1", "cell": {"a": 6.66, "b": 6.69, "c": 7.645, "alpha": 68.1, "beta": 68.63, "gamma": 60.24}, "sites": [["V", "2i", 0.1315, 0.2347, 0.0004], ["Se", "2i", 0.0855, 0.5865, 0.7017], ["Se", "2i", 0.2455, 0.4666, 0.1128], ["Br", "2i", 0.1708, 0.9827, 0.7845], ["Br", "2i", 0.4097, 0.8566, 0.2154]]}}, "values": {"formation_energy_eV_per_atom": -0.725, "energy_above_hull_meV_per_atom": 68, "cohesive_energy_eV_per_atom": 3.39, "band_gap_eV": 1.22, "gap_is_direct": false, "least_direct_gap_eV": 1.31, "density_g_per_cm3": 4.87, "volume_Å3_per_atom": 25.13, "magnetic_order": "antiferromagnetic", "kind_of_order_is_decided_in_this_method": true, "net_moment_μB_per_formula_unit": 0.0, "dimensions_of_bonding": 2, "is_polar": false, "nearest_neighbours_Å": {"Se–Se": 2.25, "V–Se": 2.57, "V–Br": 2.61}, "neighbours": {"V": "4 Se (2 at 2.57, 1 at 2.59 and 1 at 2.60 Å), 4 Br at 2.61 to 2.72 Å and 1 V at 3.24 Å", "Se1": "1 Se at 2.25 Å and 2 V at 2.59 and 2.60 Å", "Se2": "1 Se at 2.25 Å and 2 V at 2.57 Å", "Br1": "2 V at 2.61 and 2.71 Å (104° apart)", "Br2": "2 V at 2.62 and 2.72 Å (105° apart)"}, "lowest_mixture_of_other_formulas": [{"formula": "VBr3", "space_group": "R-3", "share_of_atoms": 0.533, "formation_energy_eV_per_atom": -1.164, "structure_is_by_analogy": true}, {"formula": "V2Se9", "space_group": "C2/c", "share_of_atoms": 0.367, "formation_energy_eV_per_atom": -0.471, "structure_is_from": "the Materials Project"}, {"formula": "Se", "share_of_atoms": 0.1}], "energy_above_that_mixture_meV_per_atom": 68}, "notes_on_the_results": {"notes": ["Through its 4 Se and 4 Br, V shares a face with 1 V, and edges with 2 V.", "The strongest bonds, judged by their lengths, form layers, and the shortest contact between those is Se–Br at 3.62 Å.", "Another structure of this formula, one built by analogy with a form of NbSe₂Br₂, in space group C2/m, lies 1 meV per atom above the crystal, which counts as a tie, and has nearly the same volume.", "Against the structure on which the magnetic orders were first compared, the lowest one's relaxation strains the crystal by up to 1.1% and shifts atoms by up to 0.05 Å.", "The band gap is indirect, from the zone-boundary point k = (0.5, 0.5, 0) to a point near k = (−0.33, 0.24, 0.26). The least direct gap lies at the zone-boundary point k = (0.5, 0.5, 0). Here k is in the reciprocal axes of the conventional cell."]}, "run_times": {"relaxation_and_ground_state": ["The learned potential PET-OMat, first guess at the structure, which DFT may not use (10 atoms): 8 s on 4 vCPUs (AMD EPYC).", "r²SCAN+rVV10 single point, 21 runs (spin-polarised): from 4 s (20 atoms, 24 k-points, light settings) to 31 s (10 atoms, 192 k-points) on 16 vCPUs, summing to 4.2 min.", "r²SCAN+rVV10 single point (10 atoms, 48 k-points, light settings): 14 s on 4 vCPUs (Intel Xeon).", "r²SCAN+rVV10 relaxation, 6 runs (10 atoms): from 13 s (48 k-points, spin-polarised, 8 steps) to 46 s (80 k-points, spin-polarised, 9 steps) on 16 vCPUs, summing to 2.7 min.", "r²SCAN+rVV10 single point with band energies, 3 runs (10 atoms, 180 k-points, spin-polarised): from 14 s (bands at 15 k-points) to 50 s (bands at 46 k-points) on 16 vCPUs, summing to 88 s.", "Together these used 2.3 vCPU-hours."]}}